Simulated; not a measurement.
{"formula": "KPt4Ge4", "space_group": "I422", "property": "optical response and colour of a metal", "method": {"name": "r²SCAN", "program": "dft", "known_error": "In our tests on 21 metals, its reflectance near 633 nm missed the measured one by 4 percentage points in the median, but by 19 to 28 in copper, TiN and AuAl₂, and in an earlier test by 38 in VN."}, "notes": ["The spectrum is that of independent particles, without local fields or spin–orbit coupling. The free electrons' damping isn't calculated, but taken as 0.1 eV. The transitions between bands are smeared by 0.1 eV, and their lifetimes, which would smooth peaks and dips, are left out.", "A reflectance is a flat surface's at normal incidence, and the colour is that of its mirror reflection in daylight. They and ε are means over polarisations. The film is free-standing and has that mean ε, and the sunlight is AM1.5G. The sphere is far smaller than the wavelength, and a value for a range is a mean over photon energy.", "The lowest plasmon is taken as the first energy at which ε₁ rises through zero with an ε₂ under 2, or under 5 if that zero is sharp. The strongest peak of energy loss can lie far higher. Over 8 eV ε₁ often grazes zero, so the plasmon can be many eV wide, and another zero could have counted. Its energy hasn't been tested against measurement."], "values": {"unscreened_plasma_energy_of_free_electrons_eV": 3.23, "least_unscreened_plasma_energy_over_polarisations_eV": 3.07, "polarisation_of_plasmon_and_onset": "along c", "lowest_plasmon_eV": 11.8, "interband_onset_eV": null, "reflectance_percent": {"450 nm": 49, "550 nm": 53, "633 nm": 46, "650 nm": 45}, "permittivity_at_633_nm": {"ε1": 18, "ε2": 15}, "interband_ε2": {"0.5 eV": 13, "0.75 eV": 10, "1 eV": 12, "1.25 eV": 10, "1.5 eV": 10, "2 eV": 16, "3 eV": 16, "5 eV": 8.0}, "colour_CIELAB": {"L*": 77, "a*": -5, "b*": 2, "C*": 5}, "sunlight_absorbed_by_an_opaque_piece_percent": 55, "daylight_through_a_10_nm_film_percent": 19, "width_of_hyperbolic_range_eV": 0.0, "absorption_of_a_small_sphere_in_water_um2_per_um3": {"400 to 700 nm": 11, "700 to 1350 nm": 4.2}, "mean_interband_ε2_from_800_to_2500_nm": 11}, "structure": {"cell": {"a": 8.633, "c": 4.787}, "sites": [["K", "2a", 0, 0, 0], ["Pt", "8j", 0.1739, 0.6739, 0.25], ["Ge", "8j", 0.3816, 0.8816, 0.25]], "relaxed_in": "r²SCAN", "starting_structure": "a calculated one, made by putting other elements into a structure from the Materials Project or the Crystallography Open Database and relaxing it with the learned potential PET-OMat"}, "ground_state": {"method": "r²SCAN", "program": "dft", "energy_above_hull_meV_per_atom": 0, "magnetic_order": "none"}, "notes_on_the_results": {"notes": ["The free electrons' plasma energy is 3.23 eV (3.1 across c and 3.5 along c). The plasmon is given for light polarised along c, where the crystal conducts best. That polarisation's ε₁ first rises through zero at 0.69 eV, but with an ε₂ of 18 that is too damped to count as a plasmon. The lowest zero that is sharp, or has little loss, is the plasmon at 11.80 eV.", "Up to 8 eV, the mean ε₂ of the transitions between bands has a local peak of 25 at 2.3 eV. For light polarised along c, the ε₂ of the transitions between bands is already over 1 at 0.3 eV, the lowest energy that is looked at, so no onset is given. A clear window, in which it stays under 1 just above the plasmon, is looked for only where the plasmon lies under 5 eV.", "At 633 nm, depending on the polarisation, it reflects 47% across c and 44% along c, a contrast of 2 points by the unrounded values.", "Between 0.5 and 5 eV, a small sphere of it in water absorbs with its most prominent peak at 0.72 eV, where its cross-section for each volume is 6.0 μm² per μm³ and ε is −0.73 + 10i for the polarisation that absorbs most. By 5 eV that cross-section has risen further, to 56. The sphere's plasmon needs ε₁ near −3.5 and a small ε₂.", "From 4.37 eV to 5.70 eV, ε₁ is negative for one polarisation and positive for another, and that is the widest of several such stretches. But to count as hyperbolic it has to be larger in size than ε₂ in both, and no such range is 0.05 eV wide. Within that stretch it comes nearest at 5.36 eV, where ε is 0.81 + 6.7i across c and −1.9 + 9.5i along c.", "The remaining notes are on the crystal's structure and ground state.", "The crystal's relaxation began in space group I4 with 9 atoms in the primitive cell, and ended within 0.03 Å of the higher symmetry of space group I422."]}, "run_times": {"this_property": ["r²SCAN single point with independent-particle optics (9 atoms, 320 k-points, 80-point k-mesh for the optics, 141 bands, k·p interpolation between the k-points): 2.4 min on 4 vCPUs (Intel Xeon)."]}}